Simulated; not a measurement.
{"formula": "Au2O(TeO3)2", "space_group": "Pba2", "property": "spin–orbit splittings at the band edges", "method": {"name": "r²SCAN with spin–orbit coupling", "program": "dft", "known_error": "In our tests on 11 semiconductors with no atom heavier than tellurium, r²SCAN's split-off energies were typically 5% under the measured ones (in Carrier and Wei, arXiv:cond-mat/0403409), while its gaps are usually too narrow, and its spin splittings have had only one test against measurement (Sakano et al., arXiv:1205.3005)."}, "notes": ["The bands, and so the gap, were made self-consistent with spin–orbit coupling, with no atom moved.", "Coordinates of k are in the reciprocal axes of the conventional cell.", "The remaining notes are on the crystal's structure and ground state.", "In our tests on compounds of Rh, Ir, Pd, Pt or Au with oxygen or a halogen, the gap in r²SCAN+rVV10 was typically 30 to 50% narrower than HSE06's, which may itself be too wide."], "caution": "Some of these results are doubtful; see the notes after them.", "values": {"r²SCAN_gap_without_the_coupling_eV": 1.52, "r²SCAN_gap_with_the_coupling_eV": 1.56, "valence_top_at": "near k = (0.17, 0, 0.5)", "conduction_bottom_at": "near k = (0.02, 0, 0.5)", "valence_spin_splitting_meV": 11, "valence_spin_splitting_coefficient_α_eV_Å": 0.11, "conduction_spin_splitting_meV": 7, "conduction_spin_splitting_coefficient_α_eV_Å": 0.18}, "structure": {"cell": {"a": 6.848, "b": 11.926, "c": 3.97}, "sites": [["Au", "4c", 0.1883, 0.0665, 0], ["Te", "4c", 0.1251, 0.3266, 0.3091], ["O", "2a", 0, 0, 0.681], ["O", "4c", 0.0356, 0.2099, 0.0133], ["O", "4c", 0.1375, 0.6279, 0.3749], ["O", "4c", 0.1616, 0.4253, 0.9423]], "relaxed_in": "r²SCAN+rVV10", "starting_structure": "a guess, made by putting other elements into another crystal's structure, and relaxing or resizing it with learned potentials"}, "ground_state": {"method": "r²SCAN+rVV10", "program": "dft", "energy_above_hull_meV_per_atom": 117, "magnetic_order": "none"}, "notes_on_the_results": {"notes": ["r²SCAN's gap with the coupling, 1.56 eV, is well under HSE06's with spin–orbit coupling, 2.69, which can make the spin splittings many times too large.", "Without the coupling, neither edge is a threefold level that lies clear of the other bands, so no split-off energy is given.", "Spins at the valence edge: the band's two branches lie 11 meV apart. The edge lies 0.153 Å⁻¹ from the zone-boundary point k = (0, 0, 0.5), where time reversal makes them meet, and 4.3 meV higher than the band there. Near that point they part by 2αk, with a linear coefficient α of 0.11 eV Å along [0 1 0], under 0.05 along [1 0 0], and next to nothing at right angles to both. The edge was found in a direction in which α is under 0.05 eV Å. The spins keep mostly to one axis, along [1 0 0]. Their component along it makes up 92% of their squared length, with each direction of k weighted by its splitting squared. Rashba's pattern makes up 23% of the spins' squared length, with the same weights.", "Spins at the conduction edge: the band's two branches lie 6.7 meV apart. The edge lies 0.019 Å⁻¹ from the zone-boundary point k = (0, 0, 0.5), where time reversal makes them meet, and 1.9 meV lower than the band there. Near that point they part by 2αk, with a linear coefficient α of 0.18 eV Å along [1 0 0] and next to nothing across it. The spins keep mostly to one axis, along [0 1 0]. Their component along it makes up 98% of their squared length, with each direction of k weighted by its splitting squared. Rashba's pattern makes up 65% of the spins' squared length, with the same weights."]}, "run_times": {"this_property": ["r²SCAN single point, 2 runs (22 atoms): 16 s (30 k-points) and 38 s (112 k-points) on 4 vCPUs (AMD EPYC).", "r²SCAN single point with band energies (22 atoms, 30 k-points, bands at 71 k-points): 18 s on 16 vCPUs (AMD EPYC).", "r²SCAN single point with band energies, 2 runs (22 atoms, 30 k-points): 31 s (bands at 18 k-points) and 36 s (bands at 23 k-points) on 4 vCPUs (AMD EPYC).", "r²SCAN+SOC single point with band energies (22 atoms, 30 k-points, with a search for the band edges over many further k-points): 1.9 min on 16 vCPUs (AMD EPYC).", "Together these used 43 vCPU-minutes."]}}